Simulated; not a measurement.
{"formula": "ZrNiBC", "space_group": "P4/nmm", "property": "relaxed structure and formation energy", "method": {"name": "r²SCAN", "program": "dft", "known_error": "On alloys and other crystals with few anions or none in our tests, it missed measured formation enthalpies by 0.05 eV per atom and volumes by 1.5% on average. Its competing phases and elements may have used any of our builds. Put on one zero, their energies agreed within 0.13 meV per atom in nine of ten, but about one magnetic run in fifty ended in another state."}, "notes": ["A learned potential took the relaxation's first steps, and DFT finished it. No distortion of lower symmetry was looked for, except any that an order of spins or orbitals brings, so the crystal may be unstable against one.", "The hull is built from a list of measured and predicted phases of these elements, in the same method. Most of those were relaxed by a learned potential and then loosely by DFT, which in a few left the potential's cell as it was.", "In our tests the cohesive energies of 22 transition metals missed by 0.4 eV per atom on average, and a compound carries its elements' errors in proportion.", "The states at the Fermi level are averaged over about 0.1 eV.", "Our list of phases has no other structure of this formula, so none was compared."], "structure": {"origin_choice": 2, "cell": {"a": 3.381, "c": 7.459}, "sites": [["Zr", "2c", 0.25, 0.25, 0.3416], ["Ni", "2a", 0.75, 0.25, 0], ["B", "2c", 0.25, 0.25, 0.8416], ["C", "2c", 0.25, 0.25, 0.6373]], "relaxed_in": "r²SCAN", "before_relaxation": {"source": "a calculated one, made by putting other elements into a structure from the Materials Project or the Crystallography Open Database and relaxing it with the learned potential PET-OMat", "space_group": "P4/nmm", "origin_choice": 2, "cell": {"a": 3.39, "c": 7.44}, "sites": [["Zr", "2c", 0.25, 0.25, 0.3361], ["Ni", "2a", 0.75, 0.25, 0], ["B", "2c", 0.25, 0.25, 0.837], ["C", "2c", 0.25, 0.25, 0.6328]]}}, "values": {"formation_energy_eV_per_atom": -0.699, "energy_above_hull_meV_per_atom": 0, "cohesive_energy_eV_per_atom": 6.74, "band_gap_eV": 0.0, "states_at_fermi_level_per_eV_per_atom": 0.48, "unenhanced_sommerfeld_coefficient_mJ_per_K2_per_mol_of_atoms": 1.12, "density_g_per_cm3": 6.73, "volume_Å3_per_atom": 10.66, "magnetic_order": "none", "dimensions_of_bonding": 3, "is_polar": false, "nearest_neighbours_Å": {"B–C": 1.52, "Ni–B": 2.06, "Zr–C": 2.21}, "neighbours": {"Zr": "5 C (1 at 2.21 and 4 at 2.40 Å), 4 B at 2.75 Å, 4 Ni at 3.06 Å and 8 Zr (4 at 3.36 and 4 at 3.38 Å)", "Ni": "4 B at 2.06 Å, 4 Ni at 2.39 Å and 4 Zr at 3.06 Å [NiB₄ tetrahedron]", "B": "1 C at 1.52 Å and 4 Ni at 2.06 Å", "C": "1 B at 1.52 Å and 5 Zr (1 at 2.21 and 4 at 2.40 Å)"}, "lowest_mixture_of_other_formulas": [{"formula": "Zr2Ni21B6", "space_group": "Fm-3m", "share_of_atoms": 0.345, "formation_energy_eV_per_atom": -0.364, "structure_is_from": "the Materials Project"}, {"formula": "ZrC", "space_group": "Fm-3m", "share_of_atoms": 0.274, "formation_energy_eV_per_atom": -1.003, "structure_is_from": "the Materials Project"}, {"formula": "ZrB2", "space_group": "P6/mmm", "share_of_atoms": 0.268, "formation_energy_eV_per_atom": -1.063, "structure_is_from": "the Materials Project"}, {"formula": "C", "share_of_atoms": 0.113}], "energy_above_that_mixture_meV_per_atom": -14}, "notes_on_the_results": {"notes": ["Through its 5 C, Zr shares edges with 8 Zr, and corners with 4 Zr (Zr–C–Zr 172°). That count leaves out Ni and B.", "The formation energy is relative to ω-Zr (lower in r²SCAN than its usual form), ferromagnetic fcc Ni, α-rhombohedral B and graphite.", "The relaxed crystal is itself among the listed phases, one from Alexandria.", "No lower state came from starting with parallel or opposed spins."]}, "run_times": {"relaxation_and_ground_state": ["r²SCAN single point, 10 runs: from 8 s (8 atoms, 100 k-points, spin-polarised) to 25 s (16 atoms, 256 k-points, spin-polarised, light settings) on 4 vCPUs (AMD EPYC), summing to 2.3 min.", "r²SCAN single point, 2 runs (16 atoms, spin-polarised, light settings): 9 s (192 k-points) and 13 s (256 k-points) on 16 vCPUs (AMD EPYC).", "r²SCAN relaxation (8 atoms, 432 k-points, 6 steps): 17 s on 4 vCPUs (AMD EPYC).", "r²SCAN single point with band energies (8 atoms, 512 k-points, bands at 228 k-points): 17 s on 4 vCPUs (AMD EPYC).", "Together these used 17 vCPU-minutes."]}}